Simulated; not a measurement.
{"formula": "C19H10BrCl3O", "space_group": "P-1", "property": "electric field gradients and quadrupole couplings", "method": {"name": "r²SCAN+rVV10", "program": "dft", "known_error": "In our tests on 74 crystals, 83 quadrupole couplings of various elements lay typically 10% from the measured ones, and within 25% four times in five, though small ones can be far off."}, "notes": ["The gradients are for atoms at rest. Vzz is the tensor's principal value of largest size. A coupling is the size of eQVzz/h, for the isotope's tabulated quadrupole moment Q (Stone, IAEA, INDC(NDS)-0833, 2021). A site's number counts its element's sites in the structure's order.", "Our tests had no ²H. Where water or a CH₃, NH₃ or NH₄ group turns, a measured coupling is an average, and can be far smaller.", "The remaining notes are on the crystal's structure and ground state.", "In a crystal of molecules, the gap in r²SCAN+rVV10 was typically 35 to 45% narrower than by G₀W₀ in our tests."], "structure": {"cell": {"a": 7.196, "b": 9.645, "c": 12.383, "alpha": 73.26, "beta": 91.62, "gamma": 87.51}, "sites": [["C", "2i", 0.0425, 0.0915, 0.3592], ["C", "2i", 0.0643, 0.1121, 0.7478], ["C", "2i", 0.1246, 0.9073, 0.2688], ["C", "2i", 0.1444, 0.9326, 0.6565], ["C", "2i", 0.1308, 0.7551, 0.9624], ["C", "2i", 0.1462, 0.8156, 0.0493], ["C", "2i", 0.1763, 1.0102, 0.3222], ["C", "2i", 0.2002, 0.0331, 0.7099], ["C", "2i", 0.1868, 0.5473, 0.8877], ["C", "2i", 0.1956, 0.6106, 0.9772], ["C", "2i", 0.2294, 0.7355, 0.1546], ["C", "2i", 0.2479, 0.4062, 0.903], ["C", "2i", 0.2598, 0.4554, 0.3739], ["C", "2i", 0.2715, 0.5258, 0.0851], ["C", "2i", 0.2715, 0.8128, 0.2402], ["C", "2i", 0.2888, 0.5912, 0.1738], ["C", "2i", 0.3156, 0.3225, 0.0109], ["C", "2i", 0.3282, 0.3788, 0.1004], ["C", "2i", 0.3652, 0.5041, 0.2856], ["H", "2i", 0.082, 0.1703, 0.4017], ["H", "2i", 0.106, 0.1918, 0.7886], ["H", "2i", 0.0694, 0.8176, 0.8811], ["H", "2i", 0.1029, 0.9281, 0.037], ["H", "2i", 0.1306, 0.6127, 0.8059], ["H", "2i", 0.2444, 0.3582, 0.8341], ["H", "2i", 0.3229, 1.0244, 0.3356], ["H", "2i", 0.346, 0.0515, 0.7206], ["H", "2i", 0.3828, 0.3116, 0.1821], ["H", "2i", 0.5134, 0.4751, 0.2975], ["O", "2i", 0.4279, 0.7986, 0.2851], ["Br", "2i", 0.3288, 0.827, 0.6016], ["Cl", "2i", 0.0214, 0.4883, 0.367], ["Cl", "2i", 0.3491, 0.3537, 0.5045], ["Cl", "2i", 0.3829, 0.1417, 0.0298]], "relaxed_in": "r²SCAN+rVV10", "starting_structure": "a measured one from the Crystallography Open Database"}, "values": {"sites": {"C1": {"Vzz_1e21_V_per_m2": 2.56, "asymmetry": 0.27}, "C2": {"Vzz_1e21_V_per_m2": 3.3, "asymmetry": 0.05}, "C3": {"Vzz_1e21_V_per_m2": 2.27, "asymmetry": 0.39}, "C4": {"Vzz_1e21_V_per_m2": -3.65, "asymmetry": 0.39}, "C5": {"Vzz_1e21_V_per_m2": 3.0, "asymmetry": 0.22}, "C6": {"Vzz_1e21_V_per_m2": 2.73, "asymmetry": 0.31}, "C7": {"Vzz_1e21_V_per_m2": 3.49, "asymmetry": 0.06}, "C8": {"Vzz_1e21_V_per_m2": 2.8, "asymmetry": 0.32}, "C9": {"Vzz_1e21_V_per_m2": 2.99, "asymmetry": 0.16}, "C10": {"Vzz_1e21_V_per_m2": 2.84, "asymmetry": 0.16}, "C11": {"Vzz_1e21_V_per_m2": 2.26, "asymmetry": 0.36}, "C12": {"Vzz_1e21_V_per_m2": 2.45, "asymmetry": 0.44}, "C13": {"Vzz_1e21_V_per_m2": 3.55, "asymmetry": 0.03}, "C14": {"Vzz_1e21_V_per_m2": 2.58, "asymmetry": 0.08}, "C15": {"Vzz_1e21_V_per_m2": 4.63, "asymmetry": 0.12}, "C16": {"Vzz_1e21_V_per_m2": 2.09, "asymmetry": 0.56}, "C17": {"Vzz_1e21_V_per_m2": -3.57, "asymmetry": 0.64}, "C18": {"Vzz_1e21_V_per_m2": 2.26, "asymmetry": 0.08}, "C19": {"Vzz_1e21_V_per_m2": 1.58, "asymmetry": 0.34}, "H1": {"Vzz_1e21_V_per_m2": 2.87, "asymmetry": 0.07, "isotope": "2H", "quadrupole_coupling_size_MHz": 0.198, "highest_NQR_line_MHz": 0.152}, "H2": {"Vzz_1e21_V_per_m2": 2.9, "asymmetry": 0.06, "isotope": "2H", "quadrupole_coupling_size_MHz": 0.201, "highest_NQR_line_MHz": 0.153}, "H3": {"Vzz_1e21_V_per_m2": 2.87, "asymmetry": 0.07, "isotope": "2H", "quadrupole_coupling_size_MHz": 0.199, "highest_NQR_line_MHz": 0.152}, "H4": {"Vzz_1e21_V_per_m2": 2.91, "asymmetry": 0.08, "isotope": "2H", "quadrupole_coupling_size_MHz": 0.201, "highest_NQR_line_MHz": 0.154}, "H5": {"Vzz_1e21_V_per_m2": 2.86, "asymmetry": 0.07, "isotope": "2H", "quadrupole_coupling_size_MHz": 0.197, "highest_NQR_line_MHz": 0.151}, "H6": {"Vzz_1e21_V_per_m2": 2.91, "asymmetry": 0.07, "isotope": "2H", "quadrupole_coupling_size_MHz": 0.201, "highest_NQR_line_MHz": 0.154}, "H7": {"Vzz_1e21_V_per_m2": 2.84, "asymmetry": 0.05, "isotope": "2H", "quadrupole_coupling_size_MHz": 0.196, "highest_NQR_line_MHz": 0.15}, "H8": {"Vzz_1e21_V_per_m2": 2.78, "asymmetry": 0.07, "isotope": "2H", "quadrupole_coupling_size_MHz": 0.192, "highest_NQR_line_MHz": 0.148}, "H9": {"Vzz_1e21_V_per_m2": 2.86, "asymmetry": 0.08, "isotope": "2H", "quadrupole_coupling_size_MHz": 0.197, "highest_NQR_line_MHz": 0.152}, "H10": {"Vzz_1e21_V_per_m2": 2.85, "asymmetry": 0.08, "isotope": "2H", "quadrupole_coupling_size_MHz": 0.197, "highest_NQR_line_MHz": 0.151}, "O": {"Vzz_1e21_V_per_m2": -17.8, "asymmetry": 0.24, "isotope": "17O", "quadrupole_coupling_size_MHz": 11.0, "highest_NQR_line_MHz": 3.27}, "Br": {"Vzz_1e21_V_per_m2": 73.2, "asymmetry": 0.12, "isotope": "79Br", "quadrupole_coupling_size_MHz": 546, "highest_NQR_line_MHz": 274}, "Cl1": {"Vzz_1e21_V_per_m2": 36.6, "asymmetry": 0.14, "Vzz_axis": "towards a neighbouring C", "isotope": "35Cl", "quadrupole_coupling_size_MHz": 72.3, "highest_NQR_line_MHz": 36.3}, "Cl2": {"Vzz_1e21_V_per_m2": 36.9, "asymmetry": 0.12, "Vzz_axis": "towards a neighbouring C", "isotope": "35Cl", "quadrupole_coupling_size_MHz": 72.9, "highest_NQR_line_MHz": 36.5}, "Cl3": {"Vzz_1e21_V_per_m2": 34.8, "asymmetry": 0.11, "Vzz_axis": "towards a neighbouring C", "isotope": "35Cl", "quadrupole_coupling_size_MHz": 68.7, "highest_NQR_line_MHz": 34.4}}}, "ground_state": {"method": "r²SCAN+rVV10", "program": "dft", "energy_above_hull_meV_per_atom": 242, "magnetic_order": "none"}, "notes_on_the_results": {"notes": ["By Löwdin's projections, Cl1's p orbital along the axis of Vzz holds 1.26 electrons, and the two across it 1.93 each on average; Cl2's p orbital along the axis of Vzz holds 1.23 electrons, and the two across it 1.92 each on average; Cl3's p orbital along the axis of Vzz holds 1.28 electrons, and the two across it 1.94 each on average. These counts move charge from anions to cations, so they compare only between sites with like neighbours, and to about 0.03 electron. In our tests such counts followed large changes of a gradient, but not always those of about 10%.", "The remaining notes are on the crystal's structure and ground state.", "Its volume ends 9% smaller than in the measured structure from which it began. The calculation leaves out thermal and zero-point expansion."]}, "run_times": {"this_property": ["r²SCAN+rVV10 single point with electric field gradients (68 atoms, 60 k-points): 26 s on 16 vCPUs (AMD EPYC).", "r²SCAN+rVV10 single point (68 atoms, 60 k-points): 57 s on 16 vCPUs (AMD EPYC).", "Together these used 22 vCPU-minutes."]}}